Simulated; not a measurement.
{"material": "amorphous Ga₀.₆Si₀.₄O₁.₇ on 4H-SiC", "family": "amorphous insulators on GaN and silicon carbide", "design": {"channel": "4H-SiC", "host": "Ga", "guest": "Si", "share": 0.4, "nitrogen": 0}, "what": "one cell of amorphous Ga₀.₆Si₀.₄O₁.₇", "formula": "Ga26O73Si17", "method": "Quenched from the melt with the learned potential PET-MAD, which also gave the vibrations, and relaxed with its cell in r²SCAN (our DFT code). The gap with vibrations is from one snapshot, so its difference from the gap at rest is noisy. A gap is at Γ. It passes over one filled level for every 20 anions, and up to as many empty ones that are spread over fewer than ten atoms. The optical permittivity is from r²SCAN in VASP.", "check_against_measurements": {"summary": "Barriers for holes were compared with 18 photoemission values from three groups, mostly of simple oxides on GaN. A change of insulator within one group's values was 0.63 eV off, against 1.03 eV for predicting no change, but among the metal oxides alone it was hardly better than predicting no change. Barriers for electrons failed the same check (1.6 eV off, no better than no change), and oxynitrides, the interface's own dipole and the other properties are unchecked.", "properties": {"barrier for holes": {"bar": "missed, with an error in a change of 0.63 eV, where 0.5 was allowed and predicting no change gives 1.03", "least_change_taken_as_resolved": "0.65 eV"}}, "failed": {"barrier for electrons": "an error in a change of 1.63 eV, against a bar of 0.50 and 1.60 for predicting no change"}}, "known_limit": "Against 12 measured cases on GaN and SiC, ten of this method's conduction edges were within about 0.8 eV, as often high as low. MgO's was about 3 eV too low, and that of an oxide of Al and Ti 1.5 eV too high. So a change in the barrier for electrons between insulators was no better than predicting none.", "caveats": ["By our own rule, a cell is partly crystallised if its cations' strongest Bragg peak is over half a perfect crystal's. Glassy ones have 0.15 to 0.4 of it, and some lie between.", "The hybrid's gaps of these glasses can miss those of real films by about 2 eV either way. Silica's is 9.9 eV against a measured 8.9 (Afanas'ev and Stesmans, 2000), and MgO's barriers on GaN are 2.3 eV for holes and 0.1 for electrons, against a measured 1.2 and 2.8 (Supardan and colleagues, 2019)."], "quench_ps": 13.8, "partly_crystallised": false, "density_g_cm3": 3.569, "optical_permittivity_zz": 2.665, "gap_ev": {"r2scan": 3.555, "hse06": 4.744, "dielectric_dependent_pbe0": 6.806, "dielectric_dependent_pbe0_with_vibrations": 6.371}, "cations": {"Ga": {"anions_around": 4.231, "median_bond_angstrom": 1.865}, "Si": {"anions_around": 4.0, "median_bond_angstrom": 1.619}}, "largest_force_left_ev_angstrom": 0.049, "structure_from_learned_potential": {"lattice_angstrom": [[11.767, 0.0, 0.0], [0.0, 11.767, 0.0], [0.0, 0.0, 11.767]], "sites_fractional": [["O", 0.3664, 0.659, 0.368], ["O", 0.9375, 0.6577, 0.5659], ["O", 0.6547, 0.6644, 0.9947], ["O", 0.6928, 0.5496, 0.6274], ["Ga", 0.743, 0.4142, 0.5287], ["O", 0.4972, 0.3456, 0.8528], ["O", 0.406, 0.9822, 0.9547], ["Ga", 0.1908, 0.9894, 0.2351], ["Si", 0.9868, 0.3855, 0.7315], ["Ga", 0.7227, 0.0659, 0.2735], ["O", 0.4255, 0.3141, 0.2602], ["Ga", 0.5969, 0.1944, 0.598], ["Ga", 0.1914, 0.2292, 0.339], ["O", 0.8309, 0.3534, 0.0601], ["Ga", 0.9442, 0.0881, 0.141], ["O", 0.202, 0.5106, 0.264], ["Ga", 0.5872, 0.6615, 0.6645], ["Si", 0.8121, 0.3353, 0.9185], ["Ga", 0.3542, 0.8343, 0.8997], ["Ga", 0.1248, 0.6372, 0.7627], ["O", 0.042, 0.229, 0.3782], ["O", 0.9349, 0.0205, 0.9964], ["O", 0.1626, 0.0442, 0.9612], ["O", 0.855, 0.2886, 0.4773], ["Ga", 0.3911, 0.3283, 0.5131], ["Si", 0.773, 0.8177, 0.7433], ["O", 0.3631, 0.3492, 0.0441], ["O", 0.2416, 0.7986, 0.994], ["O", 0.7438, 0.5949, 0.1926], ["O", 0.3118, 0.9724, 0.1531], ["O", 0.1501, 0.0244, 0.5994], ["Ga", 0.0428, 0.8123, 0.2869], ["O", 0.8961, 0.3644, 0.271], ["Si", 0.4852, 0.3878, 0.9927], ["Si", 0.4227, 0.2576, 0.7638], ["O", 0.0903, 0.7835, 0.6813], ["Si", 0.466, 0.5965, 0.4357], ["Si", 0.1159, 0.7494, 0.9945], ["O", 0.6497, 0.3395, 0.6363], ["O", 0.0276, 0.8505, 0.9423], ["O", 0.0024, 0.6624, 0.3139], ["O", 0.2514, 0.3289, 0.4426], ["O", 0.5347, 0.9613, 0.1397], ["O", 0.2267, 0.5796, 0.5333], ["O", 0.8764, 0.4322, 0.6536], ["Ga", 0.9564, 0.5785, 0.4355], ["Si", 0.3629, 0.2609, 0.1511], ["O", 0.0192, 0.4633, 0.1121], ["O", 0.1892, 0.0701, 0.3703], ["O", 0.5924, 0.625, 0.4044], ["O", 0.6428, 0.1966, 0.2382], ["O", 0.2395, 0.2174, 0.1942], ["Si", 0.541, 0.6301, 0.9259], ["Ga", 0.3272, 0.8068, 0.3783], ["O", 0.5589, 0.575, 0.7954], ["O", 0.278, 0.6702, 0.7307], ["Si", 0.8379, 0.1455, 0.487], ["O", 0.4165, 0.4683, 0.441], ["O", 0.4526, 0.8792, 0.3356], ["O", 0.7221, 0.1217, 0.5516], ["O", 0.4492, 0.6446, 0.5755], ["Ga", 0.6988, 0.226, 0.0826], ["Ga", 0.083, 0.575, 0.1952], ["O", 0.7437, 0.2167, 0.9286], ["Ga", 0.6974, 0.5394, 0.3255], ["O", 0.5066, 0.1601, 0.7156], ["O", 0.5887, 0.3384, 0.064], ["O", 0.0321, 0.4435, 0.4364], ["O", 0.5039, 0.2271, 0.4704], ["O", 0.4311, 0.1529, 0.0947], ["O", 0.9344, 0.3398, 0.8531], ["O", 0.6447, 0.7968, 0.6925], ["O", 0.8126, 0.5225, 0.4312], ["O", 0.8478, 0.8795, 0.6452], ["Ga", 0.8512, 0.8799, 0.9835], ["Ga", 0.2424, 0.4893, 0.4063], ["Ga", 0.9669, 0.8107, 0.5833], ["Si", 0.3062, 0.6694, 0.5976], ["O", 0.8332, 0.6955, 0.777], ["O", 0.8471, 0.0936, 0.362], ["Ga", 0.6259, 0.4305, 0.7637], ["Si", 0.946, 0.3531, 0.141], ["O", 0.2916, 0.8025, 0.5458], ["Ga", 0.2908, 0.0598, 0.8747], ["O", 0.4804, 0.5253, 0.9902], ["Ga", 0.5585, 0.2881, 0.3291], ["O", 0.2925, 0.9264, 0.7812], ["O", 0.0041, 0.2284, 0.1298], ["O", 0.1963, 0.8439, 0.3069], ["Ga", 0.068, 0.0237, 0.4596], ["Si", 0.5595, 0.8789, 0.2505], ["O", 0.0986, 0.6431, 0.913], ["Ga", 0.8442, 0.5847, 0.6749], ["O", 0.0327, 0.9677, 0.2128], ["O", 0.9519, 0.0942, 0.5498], ["O", 0.3857, 0.3445, 0.6642], ["O", 0.3163, 0.2002, 0.827], ["O", 0.596, 0.7592, 0.1921], ["O", 0.7692, 0.8916, 0.8586], ["O", 0.6653, 0.9342, 0.3167], ["Si", 0.0461, 0.9911, 0.9174], ["O", 0.0203, 0.0236, 0.789], ["O", 0.0778, 0.7207, 0.1259], ["O", 0.8051, 0.7952, 0.1006], ["Ga", 0.0444, 0.1245, 0.6784], ["Si", 0.7008, 0.7037, 0.1198], ["Ga", 0.2057, 0.889, 0.6582], ["O", 0.7376, 0.4375, 0.8659], ["O", 0.4704, 0.7417, 0.8991], ["O", 0.65, 0.399, 0.3873], ["Si", 0.4211, 0.0172, 0.09], ["O", 0.0512, 0.2761, 0.6779], ["O", 0.0102, 0.8767, 0.442], ["O", 0.0628, 0.499, 0.7346], ["O", 0.7878, 0.0906, 0.1335], ["Si", 0.9595, 0.3359, 0.3899]]}, "structure_after_r2scan": {"lattice_angstrom": [[12.04, -0.018, -0.07], [-0.018, 11.473, 0.266], [-0.07, 0.266, 11.656]], "sites_fractional": [["O", 0.3611, 0.6564, 0.3621], ["O", 0.9312, 0.6621, 0.5633], ["O", 0.6582, 0.6745, 0.9822], ["O", 0.6899, 0.5512, 0.6248], ["Ga", 0.7429, 0.4089, 0.5305], ["O", 0.5004, 0.3498, 0.8555], ["O", 0.3995, 0.982, 0.9562], ["Ga", 0.1912, 0.9945, 0.2282], ["Si", 0.9828, 0.3882, 0.7317], ["Ga", 0.7286, 0.0554, 0.279], ["O", 0.4267, 0.3025, 0.266], ["Ga", 0.5963, 0.1857, 0.6122], ["Ga", 0.1921, 0.2361, 0.3362], ["O", 0.8298, 0.3523, 0.0614], ["Ga", 0.9448, 0.0866, 0.1336], ["O", 0.1913, 0.4909, 0.2729], ["Ga", 0.589, 0.6692, 0.6532], ["Si", 0.8116, 0.3366, 0.9188], ["Ga", 0.3522, 0.8346, 0.8932], ["Ga", 0.1281, 0.639, 0.7607], ["O", 0.0441, 0.2187, 0.3908], ["O", 0.935, 0.0244, 0.9882], ["O", 0.1604, 0.0456, 0.9682], ["O", 0.8503, 0.2789, 0.4848], ["Ga", 0.3944, 0.3171, 0.5128], ["Si", 0.7723, 0.8241, 0.7346], ["O", 0.3692, 0.3606, 0.0466], ["O", 0.2418, 0.797, 0.9874], ["O", 0.7374, 0.589, 0.1864], ["O", 0.3176, 0.9659, 0.1629], ["O", 0.1529, 0.0402, 0.5907], ["Ga", 0.0457, 0.818, 0.2977], ["O", 0.8934, 0.3491, 0.2752], ["Si", 0.49, 0.3925, 0.994], ["Si", 0.426, 0.2596, 0.7705], ["O", 0.0938, 0.7873, 0.6742], ["Si", 0.4637, 0.5974, 0.4327], ["Si", 0.1194, 0.7443, 0.9936], ["O", 0.6513, 0.3343, 0.6417], ["O", 0.0277, 0.8477, 0.9469], ["O", 0.0056, 0.6636, 0.3189], ["O", 0.254, 0.323, 0.4484], ["O", 0.5348, 0.9648, 0.1402], ["O", 0.2321, 0.5795, 0.5358], ["O", 0.8719, 0.4324, 0.6526], ["Ga", 0.9494, 0.5755, 0.439], ["Si", 0.3626, 0.2632, 0.1519], ["O", 0.0094, 0.4692, 0.1188], ["O", 0.1912, 0.0722, 0.3627], ["O", 0.5873, 0.6257, 0.3997], ["O", 0.6442, 0.1867, 0.2429], ["O", 0.2378, 0.2267, 0.1898], ["Si", 0.5452, 0.6391, 0.9166], ["Ga", 0.3292, 0.8113, 0.3716], ["O", 0.5599, 0.5815, 0.789], ["O", 0.2799, 0.6713, 0.7318], ["Si", 0.8308, 0.132, 0.5031], ["O", 0.4184, 0.4646, 0.4406], ["O", 0.4634, 0.8685, 0.3389], ["O", 0.718, 0.1102, 0.569], ["O", 0.4485, 0.6482, 0.5705], ["Ga", 0.6989, 0.2246, 0.086], ["Ga", 0.0816, 0.5732, 0.203], ["O", 0.741, 0.2171, 0.931], ["Ga", 0.6908, 0.539, 0.3244], ["O", 0.5054, 0.1554, 0.731], ["O", 0.5903, 0.3384, 0.0682], ["O", 0.0198, 0.4357, 0.4432], ["O", 0.5071, 0.216, 0.4785], ["O", 0.4231, 0.1548, 0.0917], ["O", 0.9318, 0.3387, 0.8555], ["O", 0.6465, 0.8067, 0.6814], ["O", 0.8064, 0.5241, 0.4294], ["O", 0.848, 0.884, 0.6342], ["Ga", 0.8499, 0.8825, 0.9753], ["Ga", 0.2529, 0.4913, 0.4105], ["Ga", 0.968, 0.8168, 0.5804], ["Si", 0.3089, 0.6724, 0.5979], ["O", 0.8266, 0.6973, 0.7757], ["O", 0.8415, 0.0814, 0.3784], ["Ga", 0.6278, 0.4346, 0.7608], ["Si", 0.9422, 0.3522, 0.1442], ["O", 0.2942, 0.8093, 0.5419], ["Ga", 0.2837, 0.0627, 0.8774], ["O", 0.4889, 0.5331, 0.9896], ["Ga", 0.5606, 0.2767, 0.3325], ["O", 0.2874, 0.9348, 0.7768], ["O", 0.006, 0.2293, 0.1309], ["O", 0.1965, 0.8433, 0.3065], ["Ga", 0.0632, 0.0461, 0.4521], ["Si", 0.5632, 0.8713, 0.2479], ["O", 0.1017, 0.6389, 0.9116], ["Ga", 0.839, 0.5874, 0.6742], ["O", 0.036, 0.9685, 0.2073], ["O", 0.948, 0.0887, 0.5619], ["O", 0.3951, 0.3467, 0.6625], ["O", 0.3178, 0.2082, 0.8342], ["O", 0.5926, 0.754, 0.181], ["O", 0.7719, 0.9013, 0.8471], ["O", 0.6728, 0.9155, 0.3126], ["Si", 0.0485, 0.9897, 0.9197], ["O", 0.0328, 0.0172, 0.7865], ["O", 0.0879, 0.7165, 0.1267], ["O", 0.8014, 0.7987, 0.0969], ["Ga", 0.0491, 0.1275, 0.6764], ["Si", 0.6988, 0.7045, 0.1117], ["Ga", 0.2064, 0.898, 0.649], ["O", 0.7406, 0.4435, 0.8615], ["O", 0.4733, 0.7521, 0.8867], ["O", 0.6486, 0.3924, 0.3884], ["Si", 0.4193, 0.0157, 0.0906], ["O", 0.0491, 0.2814, 0.6796], ["O", 0.0142, 0.8893, 0.4406], ["O", 0.0541, 0.5064, 0.7307], ["O", 0.7932, 0.0895, 0.1387], ["Si", 0.9542, 0.3246, 0.398]]}, "run_times": ["r²SCAN and HSE06 on the channel's crystal in our DFT code (8 atoms): 8 s on 16 vCPUs (Intel Xeon).", "melt, quench and vibrations of the glass with PET-MAD, 6 runs (116 atoms): 2,761 to 3,453 s each on 4 vCPUs (AMD EPYC).", "r²SCAN relaxation of the glass in our DFT code, 6 runs (116 atoms): 217 to 787 s each on 16 vCPUs (AMD EPYC, Intel Xeon).", "levels of the glass in our DFT code, once with HSE06 and twice with dielectric-dependent PBE0, 6 runs (116 atoms): 516 to 884 s each on 16 vCPUs (AMD EPYC, Intel Xeon).", "melt and quench of the insulator on the channel with PET-MAD, 10 runs (288 atoms): 755 to 1,846 s each on 16 vCPUs (AMD EPYC, Intel Xeon).", "r²SCAN relaxation of the stack in our DFT code, 10 runs (384 atoms): 167 to 517 s each on 16 vCPUs (AMD EPYC, Intel Xeon)."]}